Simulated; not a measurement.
{"formula": "BeSiP2", "space_group": "I-42d", "property": "point defect", "of": {"defect": "Si on Be's site"}, "method": {"name": "r²SCAN supercell at one k-point, searched from several starting structures in PBEsol, corrected for its size, and set against HSE06's band edges", "program": "VASP 6.6.1, with our DFT code for the band edges and the permittivity, and pydefect 0.10.1 for the correction"}, "notes": ["Charges from +2 to 0 were calculated, in a supercell of 48 atoms whose images lie 9.6 Å apart. There, at one mean-value k-point, away from Γ, VASP relaxed seven defect structures with PBEsol, and then, with r²SCAN, the best at each charge that the defect held. A relaxation stops, often at its first step in the second functional, once it is predicted to gain under 4 meV more in the first or 8 meV in the second, and that gain is counted. One that runs out of steps may have up to 50 meV left. The size correction (after Kumagai and Oba) uses a static permittivity of 9.7 to 10.1 by axis.", "Only the nearest neighbours are listed, so longer bonds may be left out.", "The remaining notes are on the crystal's structure and ground state.", "The gap in r²SCAN is typically 20 to 30% too narrow, by our tests."], "caution": "Some of these results are doubtful; see the notes after them.", "values": {"host_band_gap_eV": 1.87, "stable_charges": [2, 1, 0], "further_charges_may_be_stable": true, "transition_levels": [{"charges": "+2/+1", "above_valence_band_eV": 1.53, "below_conduction_band_eV": 0.34}, {"charges": "+1/0", "above_valence_band_eV": null, "below_conduction_band_eV": null}], "formation_energy_with_fermi_level_at_valence_band_top_eV": {"+2": -1.44, "+1": 0.1, "0": null}, "formation_energy_with_fermi_level_in_mid_gap_eV": 0.44, "growth_for_these_energies": {"favours_the_defect": "most", "chemical_potentials_from_elements_at_0_K_eV": {"Si": 0.0, "Be": -1.09}, "in_equilibrium_with": ["solid SiP from the Materials Project"]}, "opposite_growth": {"chemical_potentials_from_elements_at_0_K_eV": {"Si": -0.61, "Be": -0.23}, "in_equilibrium_with": ["solid BeP₂ from the Materials Project", "solid Be₃P₂ (structure by analogy)"], "adds_to_formation_energy_eV": 1.47}, "unpaired_electrons": {"+2": 0, "+1": 1}}, "structure": {"cell": {"a": 5.117, "c": 10.201}, "sites": [["Be", "4a", 0, 0, 0], ["Si", "4b", 0, 0, 0.5], ["P", "8d", 0.2367, 0.25, 0.125]], "relaxed_in": "r²SCAN", "starting_structure": "a calculated one from the Alexandria database"}, "ground_state": {"method": "r²SCAN", "program": "our DFT code", "energy_above_hull_meV_per_atom": 0, "magnetic_order": "none"}, "notes_on_the_results": {"notes": ["Aligned by the mean electrostatic potential, HSE06's valence-band top lies 0.33 eV below r²SCAN's, and its conduction-band bottom 0.07 eV above r²SCAN's, whose gap is 1.47 eV with the supercell's settings. Unless it is said below, a deep level stays put while those edges move, so its depth changes by that edge's shift.", "The level (+1/0) isn't given: a further electron may well be held like the one before it, but this method can't show how deeply. It isn't known whether the defect can turn negative. At a charge of +1 the electron has a wide orbital made of the band's own states, so that electron's energy is counted from the conduction-band bottom, and moves with it from r²SCAN to HSE06.", "At a charge of +2, it has 4 P at 2.25 Å, where Be had 4 P at 2.17 Å. At a charge of +1, with one unpaired electron and 32% of the atoms' spin on one Si and one P, it has 4 P at 2.24 to 2.27 Å, where Be had 4 P at 2.17 Å.", "The following capture's numbers are only for information, and aren't settled, since a carrier has a wide orbital, which so small a cell confines. At a charge of +1 the defect can capture a hole from the valence-band top, which frees 1.54 eV. The atoms then move, by 0.9 amu^½ Å in mass-weighted distance, and give 0.14 eV to phonons, so the emission peaks at 1.39 eV. Of that relaxation, 0.03 eV is the correction for the cell's size, mostly for the ions' polarisation beyond it. The motion and its forces are only those within the cell. By the forces that set off that motion, the phonons' mean energy is 47 meV, and so the Huang–Rhys factor is 3.0. That makes the band 0.19 eV wide at half its height in the cold, and 0.23 eV at 300 K. The two states' parabolas cross 3.4 eV up, which is the classical barrier to capture without light. Any error in HSE06's gap passes into these energies.", "These further numbers aren't settled. By r²SCAN's own states, at +2, +1 and 0, (+1/0) lies 0.06 eV inside the conduction band. A carrier in a wide orbital is counted from its band edge there, and moves with it from r²SCAN to HSE06. The energy of so spread an electron depends on the cell. At its one k-point, the perfect crystal's lowest empty level lies 0.56 eV above the conduction-band bottom.", "These numbers aren't settled, and are only for information. With the Fermi level at the valence-band top, the formation energy came out at 1.92 eV or less at a charge of 0. A bound isn't a run's energy, but that of the next charge with a weakly bound carrier added.", "With the Fermi level less than 0.72 eV above the valence-band top its energy is below zero, so it would form until it had pushed the Fermi level back."], "on_the_method": {"known_error": "This sort of defect wasn't checked systematically, but donors' levels deeper than 0.1 eV were 0.4 eV from measured ones on average, and anion vacancies' 0.6 eV; formation energies were 0.5 eV off for Schottky and Frenkel pairs, nearly all in halides, and a like calculation of neutral oxygen vacancies was 0.8 eV off."}}, "run_times": {"this_property": ["Our DFT code, r²SCAN single point (8 atoms, 75 k-points): 4 s on 4 vCPUs (Intel Xeon 6975P-C).", "Our DFT code, HSE06 single point with band energies (8 atoms, 147 k-points, bands at 2 k-points): 4.2 min on 16 vCPUs (Intel Xeon).", "Our DFT code, r²SCAN single point with band energies (8 atoms, 147 k-points, bands at 4 k-points): 6 s on 4 vCPUs (Intel Xeon).", "Our DFT code, r²SCAN DFPT Γ-point phonons, permittivity and Born charges with their ground state (8 atoms, 200 k-points, 600-point k-mesh for the density and further k-points of its own for the field's response): 17 s on 16 vCPUs (AMD EPYC).", "pydefect, finite-size charge corrections, 8 runs: 2 to 3 s each on 4 vCPUs (AMD EPYC), summing to 21 s.", "Its runs, timed or not, include those on the perfect crystal, and any on an element, but not those behind its hull of competing phases."]}}